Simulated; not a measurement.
{"film": "amorphous Ga₂O₃", "defect": "an oxygen vacancy", "method": "Plane-wave PAW DFT in VASP 6.6.1, with the potentials In_d, Ga_d_GW, Zn, O and H, at 450 eV, in a periodic amorphous cell of about 72 metal atoms, made self-consistent at the one k-point (¼, ¼, ¼). Each run begins with a rough one in PBEsol, which in a charged cell gives a BRMIX warning, as it starts from neutral atoms. Every run is a single point at a structure that r²SCAN relaxed in our DFT code, in a cell that a learned potential had quenched. A defect's structure is a minimum from a search about one site. It needn't be the lowest there, nor its charge the stable one. The cell has one defect for about 100 O, and a uniform background cancels any charge. Its O are matched to the perfect film's by the least movement, which also names any vacant site, and a distance from the defect is from the nearest of that site and its H. r²SCAN and LAK are meta-GGAs, and HSE06 is a screened hybrid. A hyperfine coupling, as ESR or ENDOR sees it, is between the cell's one unpaired electron and a nucleus, with the atoms at rest, scalar relativity and no spin–orbit coupling. It has an isotropic (Fermi contact) part and a dipolar one, and its principal values include both. The core's polarisation is included for O, and left out for the metals. The nuclear g-factors are 5.586 for ¹H, −0.758 for ¹⁷O, 1.231 for ¹¹⁵In, 1.344 for ⁶⁹Ga and 0.350 for ⁶⁷Zn, from PySCF's table. An atom's spin is that within its own sphere, so the atoms' spins add up to less than one, and H's small sphere holds only about 37% of a neutral H atom's. The spread is the share of the atoms over which the spin lies, by the participation ratio of their spins' sizes. The pattern's standard deviation is that in field of all the ESR lines together, resolved splittings included, from the couplings of all the cell's In, Ga and H, taken as those isotopes, over all directions, at a g of 2 and in a much greater field. It isn't one line's width, and where one nucleus gives most of it, ESR may see separate lines. In, Ga and Zn count as bonded to O within 2.65, 2.35 and 2.5 Å, and to H within 2.45, 2.2 and 2.25, and H to O within 1.3.", "film's_making": "The film is modelled by 8 cubic, periodic and stoichiometric cells of 180 atoms, with no surface and no hydrogen of their own. A learned potential cooled each from a melt, at 10 K/ps from 1,900 to 700 K, at no pressure. r²SCAN relaxed the cells to zero pressure, though a cube keeps a shear stress of about 1 GPa, and aged them: it put a vacancy (neutral, and +2) or a proton at each O, or a hydride beside each metal atom, relaxed, undid that and relaxed again, and kept any form that was over 0.04 eV lower with no O–O or metal–metal bond. A wider search can still find lower ones. A sputtered or ALD film isn't made so, and its structure may differ.", "known_errors": "Such a form is almost never the stable one, and many sites have none. Of about 2,100, 99% lay over the mean of the two neighbouring charges in HSE06, and a neutral H atom by 1.7 to 3.2 eV. In eight small radicals in r²SCAN, each element's largest principal values were on average within 3% of those of PySCF with all electrons. In another, whose spin lies in a p orbital of O, r²SCAN's isotropic part there was 50% too large, and HSE06's 4%. At a Zn with spin in its d shell, the core's term that is left out can exceed the isotropic coupling. In six defects' cells in r²SCAN, four k-points moved the largest isotropic coupling by at most 3%, though in three the gap closed, so a larger cell, which wasn't tried, might not hold the electron so. LAK's and HSE06's values are at r²SCAN's structure, and would differ at their own. No second code has repeated a film.", "lab_check": "Against the largest principal values at ten nuclei, of interstitial Zn in ZnSe, H in CaF₂, muonium in MgO and the radicals ZnH, GaO and InO, HSE06's median miss was 5%, with eight within 30%, which passes our bars of 15% and three quarters. r²SCAN's was 5%, and LAK's 6%. But the only Ga and In among them, in GaO and InO, were 46 and 68% too small in HSE06, 30 and 44% in r²SCAN, and 10 and 12% in LAK. We found no measured coupling of a vacancy, or in a film.", "series": "Hyperfine couplings: oxygen vacancies in amorphous Ga₂O₃", "cell": {"name": "cell 7, site 166", "atoms_with_no_defect": "Ga72 O108", "side_Å": 12.8, "film's_density_g/cm³": 5.26}, "charge": "+1", "metals_about_the_vacant_site_in_the_perfect_film": "Ga3", "atoms_within_4_Å_of_the_defect_or_described_below,_by_their_numbers_in_this_cell,_xyz_in_Å": "the vacant site: 0.00 0.00 0.00; O 136: 0.12 0.92 -1.11; Ga 7: 0.59 -0.06 1.55; Ga 64: -1.60 0.66 -0.27; Ga 42: 1.20 -0.51 -1.62; O 165: -2.37 -0.13 1.24; O 103: 2.38 -0.44 1.34; O 102: 1.58 -2.11 -0.84; O 154: -0.19 -1.46 2.46; O 151: -2.25 -0.15 -1.79; O 153: 0.74 1.59 2.40; O 97: -1.64 -2.57 0.16; Ga 2: 1.37 2.23 -1.68; Ga 53: 0.03 -3.10 -0.35; O 122: 2.61 0.79 -1.60; O 167: -2.11 2.50 -0.20; Ga 20: -1.95 -1.96 1.90; O 88: 0.76 -1.01 -3.36; O 170: 1.17 3.68 -0.61; Ga 32: 0.36 -1.83 4.19", "electrons": "one more than O²⁻, OH⁻, H⁻ and H₂ need", "spin's_spread": {"r²SCAN": 0.035, "LAK": 0.033, "HSE06": 0.03}, "atom_with_the_most_spin_in_its_sphere": {"r²SCAN": "Ga 7", "LAK": "Ga 7", "HSE06": "Ga 7"}, "nuclei,_which_are_any_H_and_the_atoms_with_the_most_spin_or_contact_density": [{"nucleus": "⁶⁹Ga of atom 7", "neighbours": "O at 1.84, 1.85 and 1.86 Å; nearest metal Ga at 2.94 Å", "from_the_defect_Å": 1.66, "in_the_perfect_film": "O at 1.81, 1.82, 1.82 and 1.85 Å; nearest metal Ga at 2.98 Å", "moved_from_there_Å": 0.17, "spin_in_s,_p_and_d": {"r²SCAN": "0.123 0.113 0.005", "LAK": "0.130 0.116 0.004", "HSE06": "0.129 0.117 0.008"}, "isotropic_coupling_MHz": {"r²SCAN": 2424, "LAK": 2551, "HSE06": 2500}, "principal_values_MHz": {"r²SCAN": [2353, 2354, 2564], "LAK": [2474, 2475, 2705], "HSE06": [2426, 2427, 2648]}}, {"nucleus": "¹⁷O of atom 136", "neighbours_(and_how_many_O_each_metal_has)": "Ga at 1.86 Å (4 O), Ga at 1.89 Å (4 O), Ga at 1.93 Å (4 O)", "from_the_defect_Å": 1.45, "in_the_perfect_film": "Ga at 1.84 Å (4 O), Ga at 1.87 Å (5 O), Ga at 2.06 Å (5 O)", "moved_from_there_Å": 1.22, "spin_in_s,_p_and_d": {"r²SCAN": "0.016 0.063 0.000", "LAK": "0.016 0.069 0.000", "HSE06": "0.017 0.060 0.000"}, "isotropic_coupling_MHz": {"r²SCAN": -152, "LAK": -153, "HSE06": -156}, "principal_values_MHz": {"r²SCAN": [-138, -139, -178], "LAK": [-140, -140, -178], "HSE06": [-143, -143, -183]}}, {"nucleus": "¹⁷O of atom 165", "neighbours_(and_how_many_O_each_metal_has)": "Ga at 1.87 Å (4 O), Ga at 1.92 Å (5 O), Ga at 2.00 Å (6 O)", "from_the_defect_Å": 2.67, "in_the_perfect_film": "Ga at 1.83 Å (4 O), Ga at 1.86 Å (5 O), Ga at 2.00 Å (6 O)", "moved_from_there_Å": 0.2, "spin_in_s,_p_and_d": {"r²SCAN": "0.007 0.046 0.000", "LAK": "0.007 0.049 0.000", "HSE06": "0.008 0.044 0.000"}, "isotropic_coupling_MHz": {"r²SCAN": -66.5, "LAK": -68.3, "HSE06": -66.6}, "principal_values_MHz": {"r²SCAN": [-56.8, -57.3, -85.4], "LAK": [-58.8, -59.3, -86.9], "HSE06": [-57.0, -57.5, -85.2]}}, {"nucleus": "⁶⁹Ga of atom 64", "neighbours": "O at 1.84, 1.87, 1.91 and 1.93 Å; nearest metal Ga at 2.94 Å", "from_the_defect_Å": 1.76, "in_the_perfect_film": "O at 1.83, 1.84, 1.85 and 1.88 Å; nearest metal Ga at 3.11 Å", "moved_from_there_Å": 0.21, "spin_in_s,_p_and_d": {"r²SCAN": "0.014 0.013 0.007", "LAK": "0.011 0.010 0.007", "HSE06": "0.014 0.014 0.008"}, "isotropic_coupling_MHz": {"r²SCAN": 269, "LAK": 232, "HSE06": 265}, "principal_values_MHz": {"r²SCAN": [257, 258, 293], "LAK": [219, 219, 257], "HSE06": [251, 253, 290]}}, {"nucleus": "⁶⁹Ga of atom 2", "neighbours": "O at 1.81, 1.86, 1.89 and 1.90 Å; nearest metal Ga at 2.74 Å", "from_the_defect_Å": 3.11, "in_the_perfect_film": "O at 1.84, 1.84, 1.84 and 1.90 Å; nearest metal Ga at 2.77 Å", "moved_from_there_Å": 0.41, "spin_in_s,_p_and_d": {"r²SCAN": "0.007 0.005 0.001", "LAK": "0.006 0.005 0.001", "HSE06": "0.006 0.005 0.001"}, "isotropic_coupling_MHz": {"r²SCAN": 147, "LAK": 125, "HSE06": 125}, "principal_values_MHz": {"r²SCAN": [143, 143, 154], "LAK": [121, 121, 133], "HSE06": [121, 121, 133]}}, {"nucleus": "⁶⁹Ga of atom 32", "neighbours": "O at 1.84, 1.84, 1.85 and 1.85 Å; nearest metal Ga at 3.00 Å", "from_the_defect_Å": 4.59, "in_the_perfect_film": "O at 1.84, 1.84, 1.85 and 1.86 Å; nearest metal Ga at 3.07 Å", "moved_from_there_Å": 0.11, "spin_in_s,_p_and_d": {"r²SCAN": "0.007 0.004 0.001", "LAK": "0.006 0.004 0.001", "HSE06": "0.006 0.004 0.001"}, "isotropic_coupling_MHz": {"r²SCAN": 134, "LAK": 122, "HSE06": 116}, "principal_values_MHz": {"r²SCAN": [131, 132, 140], "LAK": [119, 119, 128], "HSE06": [113, 114, 123]}}], "ESR_pattern's_standard_deviation_mT": {"whole": {"r²SCAN": 98.0, "LAK": 102.8, "HSE06": 100.8}, "without_the_nucleus_that_adds_most": {"r²SCAN": 14.6, "LAK": 12.5, "HSE06": 13.4}}, "run_times": ["r²SCAN single point with spin, and hyperfine couplings, in VASP (179 atoms): 2,306 s on 16 vCPUs (AMD EPYC).", "LAK single point with spin, and hyperfine couplings, in VASP (179 atoms): 2,257 s on 16 vCPUs (AMD EPYC).", "HSE06 single point with spin, and hyperfine couplings, in VASP (179 atoms): 3,752 s on 32 vCPUs (Intel Xeon)."]}